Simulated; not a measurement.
{"step": "Mo(acac)2* → Mo(acac)* + acac*", "abbreviations": {"acac": "acetylacetonate, C5H7O2"}, "face": "Mo(110)", "about": "Part of a network of reactions for the thermal atomic layer deposition of Mo on itself. The slab was cut from the crystal at rev-vdW-DF2's lattice (a = 3.149 Å), and is 6.7 Å thick, with its lowest 50% of atoms held. In rev-vdW-DF2's tests of this slab with Cl, CO and an adatom, a finer k-mesh than the energies' moved an energy of adsorption by up to 0.03 eV (1.5%), a wider cell (where the site was the same) by 0.02 eV (0.8%), and more held layers by 0.02 eV (0.9%), where the percentages are of those energies' mean size. ", "method": "Plane-wave PAW DFT in our DFT code. rev-vdW-DF2 made the structures and vibrations, from starts that learned potentials proposed, and r²SCAN+rVV10, optB88-vdW and RPBE are single points on those structures. optB88-vdW is close kin to rev-vdW-DF2, so their agreement shows little, and RPBE has no dispersion, so it binds large fragments too weakly. A star marks what is adsorbed. Each fragment is alone in its cell on a clean face, where a film that grows is crowded and rough. Energies are electronic, with no zero-point energy unless they say so. The slab is Mo100, with its lowest 50 atoms held, in a cell of 1.75 nm² by 25 Å, with a dipole correction. Its k-mesh is 2×2 shifted for structures and 3×3 for energies, which are extrapolated from a Gaussian smearing of 0.2 eV. Each energy had a search for lower electronic states. rev-vdW-DF2's also tested for a magnet, and the other methods have spin only where it found one. Wavenumbers are with the slab held still, so by the reduced mass the stretch of a bond to one of its atoms is too low, by up to about half where that atom is much the lighter. Reactants and products are each at their lowest found, and apart, from runs that aren't among those timed here. Atoms count as bonded within 1.22 times the sum of their covalent radii plus 0.1 Å, and hollows of different stacking aren't told apart.", "search": "The learned potential PET-MAD began 32 scans, and refined the lowest, which it also tried at 24 other places. Another learned potential climbed from 32 copies of the lowest tops. DFT tried 3 of the lowest paths, and a lower one may exist. Moves between sites and conformers are taken to be faster than the step. One calculator jumped between all these structures, which is the likely cause of any warning on its trajectory's energy.", "known_errors": ["Against 15 barriers of small molecules on Ru, Rh, Ir and NiAl, derived from measurements (three are those of functionals that match molecular beams, one of them RPBE), the mean absolute error was 0.41 eV (46% of the mean size) in rev-vdW-DF2, 0.50 (55%) in r²SCAN+rVV10, 0.35 (39%) in optB88-vdW and 0.16 (18%) in RPBE. On average rev-vdW-DF2 put the 7 from the gas 0.56 eV (77%) too low, the 5 splittings on the surface 0.29 eV (31%) too low and the 3 recombinations 0.28 eV (22%) too high. In rev-vdW-DF2, 29 differences between them of over 0.2 eV (0.87 on average) were 58% off, and 86% had the right sign. So rev-vdW-DF2 missed our pass mark (0.2 eV and 25%, with differences under 50% off and 85% right in sign). RPBE met it. Trends between faces are barely tested. No measured case had a halogen, a precursor or a large ligand, or was on Mo or a silicide.", "In all 26 whole reactions that were checked against tabulated enthalpies (of metal halides, carbonyls and RuO₄), all four methods put the way from the gaseous precursor to the film too far uphill, by a mean 1.6 to 1.9 eV a molecule (47% to 57% of the mean size). Their spread doesn't show this error, and how it's shared among the steps is unknown.", "A random 162 steps were searched again on PET-MAD alone, about three times as hard and from another seed. In rev-vdW-DF2 its top was over 0.1 eV lower (about 14% of a typical barrier) in 24, and that much higher in 11. Only 10 of the lower ones were converged saddles that lead to the products, and those were at most 0.5 eV lower.", "As a test of the program alone, VASP made r²SCAN+rVV10 single points on the same structures for 1099 steps of smaller fragments without spin. Its barriers differed from our DFT code's by a mean 0.004 eV (0.6% of their mean size), and by at most 0.03."], "outcome": "On the lowest proposed path DFT couldn't converge this step's saddle, so the barrier is only an estimate, which may be too high or too low. The top is no stationary point: DFT relaxed it with its reacting coordinates held where PET-MAD's path was highest, and with springs on any other bond within the adsorbate that was about to part. Its distances from the slab were held too, as a first relaxation slid away from that point or was otherwise unsound. ", "reaction_energy_eV": {"rev-vdW-DF2": 0.31, "r²SCAN+rVV10": 0.39, "optB88-vdW": 0.12, "RPBE": -0.34, "range": "0.73 eV, 252% of their mean size (0.27 eV without RPBE)", "signs": "differ, but only by RPBE's"}, "in_rev-vdW-DF2": {"apart": {"Mo(acac)2*": "Mo to 4 Mo; C to 1 Mo (×6); H to 1 Mo (×4); C to 3 Mo (×2); O to 1 Mo (×4)", "Mo(acac)*": "Mo to 4 Mo; C to 1 Mo (×2); O to 2 Mo; C to 2 Mo", "acac*": "C to 1 Mo (×2); O to 2 Mo (×2); C to 2 Mo"}, "at_the_top": {"bonds_to_the_slab_Å": {"Mo1–Mo(s)": [2.34, 2.41, 2.96, 2.98], "C6–Mo(s)": [2.32], "C8–Mo(s)": [2.26, 2.43], "C10–Mo(s)": [2.34, 2.51], "O15–Mo(s)": [2.15, 2.19], "C20–Mo(s)": [2.26, 2.51], "O21–Mo(s)": [2.15, 2.26, 2.41], "C22–Mo(s)": [2.27], "C24–Mo(s)": [2.6, 2.68], "O29–Mo(s)": [2.17, 2.18]}, "own_bonds_Å": {"Mo1–C6": 2.61, "C2–C6": 1.52, "Mo1–O7": 1.98, "C6–O7": 1.36, "C6–C8": 1.49, "C8–C10": 1.49, "C10–C11": 1.51, "C10–O15": 1.41, "C16–C20": 1.52, "C20–O21": 1.44, "C20–C22": 1.46, "C22–C24": 1.42, "C24–C25": 1.51, "C24–O29": 1.38}, "bader_charge_e": -2.66, "bader_charges_e": {"Mo1": 0.67, "C2": 0.01, "C6": 0.41, "O7": -1.08, "C8": -0.33, "C10": 0.26, "C11": 0.03, "O15": -1.07, "C16": 0.01, "C20": 0.18, "O21": -1.08, "C22": -0.19, "C24": 0.39, "C25": 0.02, "O29": -1.12}, "work_function_eV": {"clean": 4.84, "with_it": 4.14}, "d_band_centre_of_the_bonded_atoms_when_clean_eV": -0.2, "largest_move_of_a_slab_atom_Å": 0.31, "wavenumbers_cm-1": "29 61 82 91 106 123 130 131 143 147 187 193 199 214 225 227 229 234 243 258 261 278 302 318 333 337 370 421 423 451 472 495 527 537 577 606 609 711 731 760 785 820 852 915 924 959 979 981 995 1004 1005 1027 1055 1107 1138 1143 1173 1181 1266 1274 1326 1341 1345 1351 1397 1404 1407 1411 1411 1413 1417 1421 1438 2873 2877 2882 2901 2906 2929 2934 2974 2977 3008 3009 3013 3022 3068"}}, "notes": ["Whatever has over nine atoms other than H is in a wider cell than the rest. Each energy is taken against its own cell's clean slab."], "run_times": ["a search for a fragment's poses with the learned potential PET-MAD (129 atoms): 1,182 s on 16 vCPUs (AMD EPYC).", "a search for a step's saddles with the learned potential PET-MAD (129 atoms): 2,651 s on 16 vCPUs (AMD EPYC).", "rev-vdW-DF2 search for a saddle and its ends in our DFT code, with the learned potential PET-MAD choosing the steps, 3 runs (129 atoms): 5,273 to 18,103 s each on 16 vCPUs (Intel Xeon).", "rev-vdW-DF2 relaxation of a slab in our DFT code (100 atoms): 112 s on 16 vCPUs (AMD EPYC).", "rev-vdW-DF2 single point on a slab in our DFT code, with a search for lower electronic states, 3 runs (100 to 129 atoms): 64 to 2,712 s each on 16 vCPUs (AMD EPYC, Intel Xeon).", "r²SCAN+rVV10 single point on a slab in our DFT code, with a search for lower electronic states, 2 runs (100 to 129 atoms): 253 to 500 s each on 16 vCPUs (AMD EPYC, Intel Xeon).", "optB88-vdW single point on a slab in our DFT code, with a search for lower electronic states, 2 runs (100 to 129 atoms): 78 to 341 s each on 16 vCPUs (AMD EPYC, Intel Xeon).", "RPBE single point on a slab in our DFT code, with a search for lower electronic states, 2 runs (100 to 129 atoms): 63 to 86 s each on 16 vCPUs (AMD EPYC).", "searches for saddles and their ends with a learned potential, and not DFT (129 atoms): 13 s on one shared H100.", "rev-vdW-DF2 relaxation of a held top in our DFT code, with the learned potential PET-MAD choosing the steps, 2 runs (129 atoms): 148 to 328 s each on 16 vCPUs (AMD EPYC, Intel Xeon).", "rev-vdW-DF2 force constants of an adsorbate by finite differences in our DFT code, 5 runs (129 atoms): 1,531 to 4,436 s each on 16 vCPUs (AMD EPYC, Intel Xeon)."]}